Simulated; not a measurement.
{"formula": "La2Te4O11", "space_group": "C2/c", "property": "effective masses", "method": {"name": "r²SCAN without spin–orbit coupling or phonons, as the bare bands' conductivity masses, averaged over each edge's carriers at 300 K", "program": "The DFT code and BoltzTraP2 26.3.1", "known_error": "In our tests against HSE06 with spin–orbit coupling, r²SCAN's mean masses were 8% off for the electrons of 12 semiconductors and 13% off for the holes of nine, which were mostly too light."}, "notes": ["A carrier's mass is the harmonic mean over directions.", "The distance to the next band is the least at one k-point, among the states within 0.1 eV of the edge.", "Spin–orbit coupling on its heavy atoms can change the masses markedly.", "Coordinates of k are in the reciprocal axes of the conventional cell.", "The remaining notes are on the crystal's structure and ground state.", "The gap in r²SCAN is typically 20 to 30% too narrow, by our tests."], "caution": "Some of these results are doubtful; see the notes after them.", "structure": {"cell": {"a": 12.864, "b": 5.318, "c": 16.556, "beta": 105.32}, "sites": [["La", "8f", 0.1184, 0.2453, 0.038], ["Te", "8f", 0.1177, 0.2278, 0.7019], ["Te", "8f", 0.1324, 0.2203, 0.3723], ["O", "4e", 0, 0.651, 0.25], ["O", "8f", 0.0261, 0.0968, 0.6026], ["O", "8f", 0.075, 0.3754, 0.4527], ["O", "8f", 0.1443, 0.4508, 0.1717], ["O", "8f", 0.2066, 0.0389, 0.9411], ["O", "8f", 0.2513, 0.4281, 0.3722]], "relaxed_in": "r²SCAN", "starting_structure": "a measured one from the Crystallography Open Database"}, "values": {"electron_mass_mₑ": 2.3, "electron_masses_by_direction_mₑ": {"at 14° from c": 1.2, "along b": 3.9, "at 14° from the normal to the bc plane": 4.5}, "electron_density_of_states_mass_mₑ": 4.4, "effective_density_of_conduction_states_at_300_K_per_cm3": 2.3e+20, "conduction_bottom_at": "near k = (1, 0.4, 0)", "distance_to_the_next_conduction_band_eV": 0.01, "hole_mass_mₑ": 2.1, "hole_masses_by_direction_mₑ": {"at 2° from the normal to the ab plane": 1.1, "along b": 2.7, "at 2° from a": 5.0}, "hole_density_of_states_mass_mₑ": 2.3, "effective_density_of_valence_states_at_300_K_per_cm3": 8.5e+19, "valence_top_at": "Γ", "distance_to_the_next_valence_band_eV": 0.13}, "ground_state": {"method": "r²SCAN", "program": "dft", "energy_above_hull_meV_per_atom": 0, "magnetic_order": "none"}, "notes_on_the_results": {"notes": ["HSE06 puts the conduction bottom near k = (0, 0.42, 0), so the electrons' masses may differ from these."]}, "run_times": {"this_property": ["r²SCAN single point with band energies, 7 runs (34 atoms, 25 k-points): from 8 s (bands at 1 k-point) to 99 s (bands at 320 k-points) on 16 vCPUs (AMD EPYC), summing to 7.3 min.", "BoltzTraP2, band interpolation and Boltzmann transport (34 atoms, 10 bands, 679 irreducible k-points): 24 s on 4 vCPUs (Intel Xeon).", "Together these used 2.0 vCPU-hours."]}}